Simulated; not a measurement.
{"formula": "MnRh4CuIn2", "space_group": "P4/mmm", "property": "magnetic ground state among collinear orders", "method": {"name": "r²SCAN", "program": "dft", "known_error": "On metals of V to Ni other than oxides and halides in our tests, it told rightly whether a magnet has a net moment or is an antiferromagnet in 82 of 96, made strong magnets' net moments 14% too large on average, and gave moments to 13 of 22 that have no magnetic order. Its competing phases and elements may have used any of our builds. Put on one zero, their energies agreed within 0.13 meV per atom in nine of ten, but about one magnetic run in fifty ended in another state."}, "notes": ["The moments are spins alone, and a site's is that within a sphere whose radius is about 0.4 of its atom's shortest bond.", "Plain r²SCAN's moments in the antiferromagnetic metals that we tested were about right where the measured ones are large, but 1 to 2 μB too high where those are about 2 μB or less. Plain r²SCAN also gives moments, small or large, to many metals that have no magnetic order."], "caution": "Some of these results are doubtful; see the notes after them.", "structure": {"cell": {"a": 4.385, "c": 6.21}, "sites": [["Mn", "1a", 0, 0, 0], ["Rh", "4i", 0, 0.5, 0.2518], ["Cu", "1d", 0.5, 0.5, 0.5], ["In", "1b", 0, 0, 0.5], ["In", "1c", 0.5, 0.5, 0]], "relaxed_in": "r²SCAN", "starting_structure": "a calculated one from the Open Quantum Materials Database"}, "values": {"magnetic_order": "antiferromagnetic", "kind_of_order_is_decided_in_this_method": true, "net_moment_μB_per_formula_unit": 0.0, "site_moments_μB": {"Mn": [4.0, -4.0], "Rh": [0.12, -0.12, 0.0]}, "list_of_orders": [{"order": "the ground state's order (spins opposed in half of the Mn–Mn pairs at 4.39 Å and all at 6.21 Å)", "energy_meV_per_magnetic_atom": -40}, {"order": "spins opposed in none of the Mn–Mn pairs at 4.39 Å and 1/3 at 6.21 Å", "energy_meV_per_magnetic_atom": -40}, {"order": "spins opposed in half of the Mn–Mn pairs at 4.39 Å and 2/3 at 6.21 Å", "energy_meV_per_magnetic_atom": -23}, {"order": "parallel spins", "energy_meV_per_magnetic_atom": 0}, {"order": "spins opposed in all of the Mn–Mn pairs at 4.39 Å and 1/3 at 6.21 Å", "energy_meV_per_magnetic_atom": 11.5}]}, "ground_state": {"method": "r²SCAN", "program": "dft", "energy_above_hull_meV_per_atom": 30}, "notes_on_the_results": {"notes": ["By their coarse meshes of k-points, the list's energies can be several meV off.", "Spins are opposed in half of the Mn–Mn pairs at 4.39 Å and in all at 6.20 Å. The spins form alternating (101) layers, 3.6 Å apart.", "This is the lowest state found from six collinear starts. The list's distances and energies, per Mn, are from rougher runs with fewer k-points, on the structure relaxed from parallel spins. With the two compared states relaxed and with the full k-points, this state lies 47 meV per Mn below parallel spins. The list leaves out further states, from +11.6 up.", "By our own fit to the orders' energies, the couplings compete. So a non-collinear order, which this search leaves out, may be lower."]}}